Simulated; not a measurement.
{"formula": "Mg3MnTe4", "space_group": "P-4m2", "property": "relaxed structure and formation energy", "method": {"name": "r²SCAN+rVV10", "program": "dft", "known_error": "On compounds with a large volume per atom in our tests, it missed measured formation enthalpies by 0.06 eV per atom and volumes by 1.7% on average. Its competing phases and elements may have used any of our builds. Put on one zero, their energies agreed within 0.13 meV per atom in nine of ten, but about one magnetic run in fifty ended in another state."}, "notes": ["A learned potential took the relaxation's first steps, and DFT finished it. No distortion of lower symmetry was looked for, except any that an order of spins or orbitals brings, so the crystal may be unstable against one.", "The values with spin–orbit coupling rest on a further run, with no atom moved and the spins started along c. All the others leave it out.", "The hull is built from a list of measured and predicted phases of these elements, in the same method. Most of those were relaxed by a learned potential and then loosely by DFT, which in a few left the potential's cell as it was.", "In our tests the cohesive energies of 22 transition metals missed by 0.4 eV per atom on average, and a compound carries its elements' errors in proportion.", "A label such as Mg1 counts that element's sites, in the structure's order.", "The formation energy is relative to hcp Mg, antiferromagnetic δ-Mn (lower in r²SCAN+rVV10 than its usual form) and trigonal Te.", "Our list of phases has no other structure of this formula, so none was compared.", "The relaxed crystal is itself among the listed phases, one from the Materials Project.", "Its gap is called direct or indirect in the zone of the magnetic cell, which is twice as large as the crystal's primitive cell and folds its bands.", "Without a U, the gap in r²SCAN+rVV10 of a compound with moments on an open d shell can be several times too narrow.", "With spin–orbit coupling a gap in r²SCAN+rVV10 is usually too narrow, so it needn't be nearer the real one than the gap without.", "r²SCAN+rVV10 can choose the wrong magnetic order, or give one to a crystal that really has none."], "values": {"formation_energy_eV_per_atom": -0.903, "energy_above_hull_meV_per_atom": 10, "cohesive_energy_eV_per_atom": 3.27, "band_gap_eV": 2.59, "gap_is_direct": false, "least_direct_gap_eV": 2.61, "density_g_per_cm3": 4.04, "volume_Å3_per_atom": 32.77, "magnetic_order": "antiferromagnetic", "kind_of_order_is_decided_in_this_method": true, "net_moment_μB_per_formula_unit": 0.0, "formation_energy_with_spin_orbit_eV_per_atom": -0.894, "band_gap_with_spin_orbit_eV": 2.38, "dimensions_of_bonding": 3, "is_polar": false, "nearest_neighbours_Å": {"Mn–Te": 2.73, "Mg–Te": 2.78}, "neighbours": {"Mg1": "4 Te at 2.78 Å [MgTe₄ tetrahedron]", "Mg2": "4 Te (2 at 2.78 and 2 at 2.79 Å) [MgTe₄ tetrahedron]", "Mn": "4 Te at 2.73 Å [MnTe₄ tetrahedron]", "Te1": "4 Mg at 2.78 Å", "Te2": "2 Mn at 2.73 Å and 2 Mg at 2.79 Å"}, "lowest_mixture_of_other_formulas": [{"formula": "MgTe", "space_group": "P6_3mc", "share_of_atoms": 0.75, "formation_energy_eV_per_atom": -1.029, "structure_is_from": "the Materials Project"}, {"formula": "MnTe", "space_group": "P4/nmm", "share_of_atoms": 0.25, "formation_energy_eV_per_atom": -0.568, "structure_is_from": "our own calculations"}], "energy_above_that_mixture_meV_per_atom": 10}, "structure": {"cell": {"a": 4.525, "c": 12.804}, "sites": [["Mg", "1a", 0, 0, 0], ["Mg", "2f", 0.5, 0.5, 0.2535], ["Mn", "1d", 0, 0, 0.5], ["Te", "2g", 0, 0.5, 0.1268], ["Te", "2g", 0, 0.5, 0.6194]], "relaxed_in": "r²SCAN+rVV10", "before_relaxation": {"source": "a calculated one from the Materials Project", "space_group": "P-4m2", "cell": {"a": 4.568, "c": 12.804}, "sites": [["Mg", "1a", 0, 0, 0], ["Mg", "2f", 0.5, 0.5, 0.254], ["Mn", "1d", 0, 0, 0.5], ["Te", "2g", 0, 0.5, 0.1273], ["Te", "2g", 0, 0.5, 0.6199]]}}, "notes_on_the_results": {"notes": ["Through its 4 Te, Mg1 shares corners with 12 Mg (Mg–Te–Mg 109 to 110°). Through its 4 Te, Mg2 shares corners with 8 Mg (Mg–Te–Mg 109 to 110°) and 4 Mn. Through its 4 Te, Mn shares corners with 8 Mg and 4 Mn (Mn–Te–Mn 112°).", "The MnTe in the mixture lies 12 meV per atom below its usual form, which is in space group P6_3/mmc (COD 1537607)."]}, "run_times": {"relaxation_and_ground_state": ["r²SCAN+rVV10 single point, 12 runs (spin-polarised): from 7 s (8 atoms, 36 k-points, light settings) to 47 s (8 atoms, 128 k-points) on 4 vCPUs, summing to 3.6 min.", "r²SCAN+rVV10 relaxation, 2 runs (spin-polarised): 31 s (8 atoms, 32 k-points, 5 steps) and 61 s (16 atoms, 25 k-points, 4 steps) on 4 vCPUs (Intel Xeon).", "r²SCAN+rVV10 single point with band energies, 3 runs (16 atoms, spin-polarised): from 8 s (64 k-points, bands at 5 k-points) to 28 s (64 k-points, bands at 26 k-points) on 16 vCPUs, summing to 47 s.", "r²SCAN+rVV10 single point with band energies, 2 runs (16 atoms, 64 k-points, spin-polarised): 51 s (bands at 13 k-points) and 85 s (bands at 10 k-points) on 4 vCPUs (Intel Xeon).", "r²SCAN+rVV10+SOC single point with band energies (16 atoms, 3×3×3 k-mesh, bands at 8 k-points): 11 s on one H100 GPU.", "r²SCAN+rVV10+SOC single point with band energies (16 atoms, 3×3×3 k-mesh, with a search for the band edges over many further k-points): 6.5 min on 16 vCPUs (AMD EPYC).", "Together these used 2.4 vCPU-hours and 11 s of an H100."]}}